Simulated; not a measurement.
{"formula": "CsNpBS4", "space_group": "P2_1/m", "property": "magnetic ground state among collinear orders", "method": {"name": "r²SCAN", "program": "dft", "known_error": "On compounds of Ce, Yb and the actinides in our tests, it told rightly whether a magnet has a net moment or is an antiferromagnet in 29 of 41, and gave moments to 30 of 43 that have no magnetic order."}, "notes": ["The moments are spins alone, and a site's is that within a sphere whose radius is about 0.4 of its atom's shortest bond.", "A label such as S3 counts that element's sites, in the structure's order.", "The values with spin–orbit coupling rest on a further run, with no atom moved and the spins started along c. All the others leave it out. A small change in an actinide's spin doesn't show that the coupling matters little.", "A partly filled 5f shell has several states in r²SCAN, and a calculation can end in one that is up to 0.1 eV per atom above the lowest, with another gap and another ranking of the magnetic orders.", "The moments on neptunium are the spins alone, without the orbital moment, which opposes the spin and is usually as large or larger. The real moments on neptunium, and their order, may be quite different, or they may vanish.", "r²SCAN puts the filled 5f levels of neptunium too high and the empty ones too low, so the real gap may be much wider than r²SCAN's."], "caution": "Some of these results are doubtful; see the notes after them.", "structure": {"cell": {"a": 6.036, "b": 6.41, "c": 9.234, "beta": 106.06}, "sites": [["Cs", "2e", 0.2295, 0.25, 0.4345], ["Np", "2e", 0.6886, 0.25, 0.9539], ["B", "2e", 0.1485, 0.25, 0.8359], ["S", "2e", 0.1582, 0.25, 0.0479], ["S", "2e", 0.8395, 0.25, 0.7077], ["S", "4f", 0.3191, 0.0072, 0.8005]], "relaxed_in": "r²SCAN", "starting_structure": "a calculated one from the Alexandria database"}, "values": {"magnetic_order": "ferromagnetic", "kind_of_order_is_decided_in_this_method": false, "net_moment_μB_per_formula_unit": 3.0, "magnetisation_T": 0.2, "site_moments_μB": {"Np": 2.93, "S3": -0.03}, "with_spin_orbit": {"sizes_of_spin_moments_μB": {"Np": 2.77}, "net_spin_moment_μB_per_formula_unit": 2.87}, "without_it_on_the_same_k_points": {"sizes_of_spin_moments_μB": {"Np": 2.93}, "net_spin_moment_μB_per_formula_unit": 3.0}, "list_of_orders": [{"order": "spins opposed in none of the Np–Np pairs at 4.15 Å, none at 4.83 Å, none at 6.04 Å, none at 6.41 Å and all at 8.67 Å", "energy_meV_per_magnetic_atom": 0.0}, {"order": "parallel spins", "energy_meV_per_magnetic_atom": 0}, {"order": "spins opposed in none of the Np–Np pairs at 4.15 Å, all at 4.83 Å, all at 6.04 Å, none at 6.41 Å and all at 8.67 Å", "energy_meV_per_magnetic_atom": 0.8}, {"order": "spins opposed in none of the Np–Np pairs at 4.15 Å, all at 4.83 Å, all at 6.04 Å, none at 6.41 Å and none at 8.67 Å", "energy_meV_per_magnetic_atom": 0.8}, {"order": "spins opposed in half of the Np–Np pairs at 4.15 Å, half at 4.83 Å, all at 6.04 Å, all at 6.41 Å and half at 8.67 Å", "energy_meV_per_magnetic_atom": 2.5}]}, "ground_state": {"method": "r²SCAN", "program": "dft", "energy_above_hull_meV_per_atom": 26}, "notes_on_the_results": {"notes": ["By their coarse meshes of k-points, the list's energies can be several meV off.", "The magnetic order is undecided, since the lowest states are too close to rank with confidence. One of them has opposed spins and no net moment, and the values are for another. The pairs that S bridges at over 140° are Np–S–Np at 6.04 Å (149°) and 6.41 Å (148°).", "This is the lowest state found from 11 collinear starts. The list's distances and energies, per Np, are from rougher runs with fewer k-points, on the structure relaxed from parallel spins. With the full k-points, and relaxed only where that promised a gain, the best other state lies within 0.1 meV per Np of it. In the rougher runs, an opposed order at +0.8 meV per Np has a gap in r²SCAN that is 0.18 eV wider than parallel spins'. The list leaves out further states, from +4.9 up."]}}